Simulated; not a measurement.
{"formula": "YbY2S4", "space_group": "I-42d", "property": "orbital make-up of the electronic states", "method": {"name": "r²SCAN, with Löwdin's projections of the states", "program": "our DFT code", "known_error": "In our tests on 61 crystals, our DFT code and VASP agreed within 0.05 eV on a centre and 1 point on a share nine times in ten, but another choice of orbitals often changes a share by 10 to 60% of itself, and typically moves a centre by 0.1 eV, or by 0.3 for an early metal's d and 0.7 for a metal's p."}, "notes": ["Our DFT code projects the states on free atoms' orbitals, made orthogonal by Löwdin's method, and our own script averages over energy, so counts and shares are approximate.", "A shell's centre is the mean energy of the middle 80% of its filled states, over all its element's atoms, and its marks are the means around their 10% and 90% points. Its count includes its share of the bonds, so a formally empty shell has one too.", "The shares of the highest filled and the lowest empty state are means over any states that are degenerate with them. Those within 0.3 eV can differ, since a flatter band nearby can outweigh that state.", "The rest of the states lies in shells that aren't named, such as most elements' outer s, or in no orbital, as between the atoms. Most metals' empty p shells aren't projected on, so their neighbours' counts and shares take in part of that weight.", "The d shells of Yb and Y are wide enough to take in part of the neighbours' states, so their weight in the filled states can be too high.", "These states are calculated without spin–orbit coupling, which would split Yb 4f, and could mix or swap the make-up of the band edges.", "The remaining notes are on the crystal's structure and ground state.", "r²SCAN binds trivalent Yb too weakly, by about 0.6 eV for each Yb atom beyond its usual error, and divalent YbCl₂ by 0.4, in our tests against measurement.", "r²SCAN puts ytterbium's filled 4f states too high, so the real gap may be much wider than r²SCAN's.", "The ground state's two gaps alone don't show whether spin–orbit coupling has inverted the bands.", "With spin–orbit coupling a gap in r²SCAN is usually too narrow, unless the bands are inverted, so it needn't be nearer the real one than the gap without."], "caution": "The crystal's structure or ground state is in some doubt; see the notes after the results.", "values": {"filled_shells": {"Yb 5d": {"electrons_per_atom": 1.7, "centre_eV": null, "lower_mark_eV": null, "upper_mark_eV": -3.1}, "Yb 4f": {"electrons_per_atom": 13.8, "centre_eV": -0.09, "lower_mark_eV": -0.1, "upper_mark_eV": 0.0}, "Y 4d": {"electrons_per_atom": 1.8, "centre_eV": null, "lower_mark_eV": null, "upper_mark_eV": -2.7}, "S 3p": {"electrons_per_atom": 4.7, "centre_eV": -4.32, "lower_mark_eV": -6.0, "upper_mark_eV": -2.8}}, "shares_within_0.3_eV_of_the_valence_band_top_percent": {"Yb 4f": 98, "Y 4d": 1, "S 3p": 1}, "shares_within_0.3_eV_of_the_conduction_band_bottom_percent": {"Y 4d": 65, "Yb 5d": 15, "Yb 4f": 7, "S 3p": 6, "the rest": 7}, "shares_of_the_highest_filled_state_percent": {"Yb 4f": 97, "S 3p": 2}, "shares_of_the_lowest_empty_state_percent": {"Y 4d": 60, "Yb 5d": 28, "S 3p": 5, "Yb 4f": 1, "the rest": 6}}, "structure": {"cell": {"a": 8.348, "c": 8.332}, "sites": [["Yb", "4a", 0, 0, 0], ["Y", "8d", 0.3727, 0.25, 0.125], ["S", "16e", 0.0703, 0.1802, 0.3083]], "relaxed_in": "r²SCAN", "starting_structure": "a calculated one from the Alexandria database"}, "ground_state": {"method": "r²SCAN", "program": "our DFT code", "energy_above_hull_meV_per_atom": 34, "magnetic_order": "none"}, "notes_on_the_results": {"notes": ["Part of Yb 5d lies far down, among the s bands, which pull its lower mark down to −14.2 eV, and can pull its centre too, which comes out at −7.10 eV, so neither is given as a value.", "Part of Y 4d lies far down, among the s bands, which pull its lower mark down to −13.3 eV, and can pull its centre too, which comes out at −5.35 eV, so neither is given as a value.", "Energies are from the valence-band top, and states are counted down to −12 eV, or −17 for Yb 5d, Y 4d and S 3p. A shell may have gaps between its marks, so its centre is a mean and needn't be a level. Weight in a distant band can pull a mark far out, and the centre too.", "The remaining notes are on the crystal's structure and ground state.", "Another structure of this formula, one built by analogy in space group Pnma, lies 32 meV per atom below the crystal."]}, "run_times": {"this_property": ["Our DFT code, r²SCAN single point with density of states (14 atoms, 5×5×5 k-mesh, 10×10×10 k-mesh for the density of states): 56 s on 16 vCPUs (Intel Xeon)."]}}